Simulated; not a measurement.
{"formula": "Zr2CoCu", "space_group": "P4/mmm", "property": "plasma frequency and Fermi velocity", "method": {"name": "r²SCAN", "program": "The DFT code and BoltzTraP2 26.3.1", "known_error": "In our tests on 28 metals, its plasma frequencies missed the measured ones by 13% in the median and were mostly too high, most of all in the magnets Fe and FeSn, at 1.7 and 2.6 times the measured."}, "notes": ["BoltzTraP2 interpolated the bands from 264 irreducible k-points. The sums over the Fermi surface are at 300 K, without spin–orbit coupling. The plasma frequency is Drude's, unscreened. All electrons are taken to have one mean free path λ, which isn't calculated. Correlations that make electrons heavier are left out.", "These are the figures of the magnetic order that is given, and can change much with that order.", "The remaining notes are on the crystal's structure and ground state.", "r²SCAN puts the magnetic metals Cr, Fe and Co too low in energy beside many of their compounds, so one that has been made can seem unstable, most of all where that element is among its competing phases.", "r²SCAN can give a metal moments that are too large, or that the real one lacks, and can choose the wrong order."], "structure": {"cell": {"a": 3.231, "c": 6.504}, "sites": [["Zr", "2g", 0, 0, 0.2454], ["Co", "1c", 0.5, 0.5, 0], ["Cu", "1d", 0.5, 0.5, 0.5]], "relaxed_in": "r²SCAN", "starting_structure": "a calculated one from the Alexandria database"}, "values": {"plasma_frequency_eV": 4.52, "rms_fermi_velocity_1e5_m_per_s": 4.42, "resistivity_times_mean_free_path_1e-16_ohm_m2": 11.7, "lowest_plasma_frequency_eV": 4.47, "highest_plasma_frequency_eV": 4.61, "resistivity_times_mean_free_path_along_best_axis_1e-16_ohm_m2": 11.2, "resistivity_times_mean_free_path_along_worst_axis_1e-16_ohm_m2": 11.9, "spin_polarisation_of_current_percent": 38}, "ground_state": {"method": "r²SCAN", "program": "dft", "energy_above_hull_meV_per_atom": 39, "magnetic_order": "ferrimagnetic"}, "notes_on_the_results": {"notes": ["The plasma frequency is 4.47 eV in the ab plane and 4.61 along c, with a root mean square of 4.52.", "The resistivity times λ is 11.9 × 10⁻¹⁶ Ω m² in the ab plane and 11.2 along c, with a harmonic mean of 11.7.", "The mean plasma frequency is 3.75 eV for the majority spin and 2.52 eV for the minority spin, which add in squares. In these sums the two spins have 0.37 and 0.31 states per eV and atom, with root-mean-square velocities of 4.95 and 3.67 × 10⁵ m/s. With one relaxation time, the current's spin polarisation is 38%, in favour of the majority spin."]}, "run_times": {"this_property": ["r²SCAN single point with band energies, 3 runs (4 atoms, 3,600 k-points, spin-polarised): from 16 s (bands at 264 k-points) to 30 s (bands at 320 k-points) on 16 vCPUs (Intel Xeon), summing to 64 s.", "BoltzTraP2, band interpolation and Boltzmann transport, 2 runs (4 atoms, 7 bands): 8 s (108 irreducible k-points) and 8 s (264 irreducible k-points) on 4 vCPUs (AMD EPYC).", "Together these used 18 vCPU-minutes."]}}